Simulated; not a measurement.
{"formula": "CeNi2As2", "space_group": "P4/nmm", "property": "a calculation that gave no result", "of": {"calculation": "magnetocrystalline anisotropy", "settings": {"functional": "r2SCAN", "self-consistent": false}}, "method": {"name": "magnetocrystalline anisotropy, for the crystal as relaxed in r²SCAN", "program": "dft"}, "notes": ["The remaining notes are on the crystal's structure and ground state.", "r²SCAN leaves the 4f electron of trivalent Ce at the Fermi level, which can make an insulator a metal. A partly filled 4f shell has several states in r²SCAN, and a calculation can end in one that is up to 0.1 eV per atom above the lowest.", "r²SCAN can give a metal moments that are too large, or that the real one lacks, and can choose the wrong order."], "caution": "The crystal's structure or ground state is in some doubt; see the notes after the results.", "structure": {"origin_choice": 2, "cell": {"a": 4.221, "c": 9.289}, "sites": [["Ce", "2c", 0.25, 0.25, 0.2459], ["Ni", "2a", 0.75, 0.25, 0], ["Ni", "2c", 0.25, 0.25, 0.6151], ["As", "2b", 0.75, 0.25, 0.5], ["As", "2c", 0.25, 0.25, 0.8709]], "relaxed_in": "r²SCAN", "starting_structure": "a calculated one from the Materials Project"}, "ground_state": {"method": "r²SCAN", "program": "dft", "energy_above_hull_meV_per_atom": 0, "magnetic_order": "antiferromagnetic"}, "notes_on_the_results": {"notes": ["The anisotropy is not settled, since the spins' response to spin–orbit coupling could not be solved.", "The remaining notes are on the crystal's structure and ground state.", "One compound that might be among its lowest competing phases, Ce₆Ni₂₀As₁₃ (from the Materials Project, space group P-6, with 39 atoms in its primitive cell), went uncalculated, so the energy above the hull may be too low.", "Learned potentials relaxed some other structures of this formula and put them higher, and DFT didn't calculate them, so one may still be lower.", "In its magnetic order, a distortion strains the crystal by up to 0.6% and shifts atoms by up to 0.03 Å, which is averaged out in the structure that is given."]}, "run_times": {"this_calculation": ["r²SCAN single point with force-theorem magnetic anisotropy, stopped by an error (20 atoms, 150 k-points, spin-polarised): 3.7 min on 16 vCPUs (AMD EPYC)."]}}